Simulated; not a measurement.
{"formula": "La2Co2O3Se2", "space_group": "I4/mmm", "property": "phonon spectrum", "method": {"name": "harmonic phonons by finite displacements in r²SCAN", "program": "The DFT code for the forces and phonopy 4.13 for the interpolation, with our own scripts for the force constants and sums", "known_error": "Our tests against measurement had no spectrum whose electrons changed their state."}, "notes": ["Wavevectors q are in the reciprocal axes of the conventional cell.", "The remaining notes are on the crystal's structure and ground state.", "r²SCAN can choose the wrong magnetic order, or give one to a crystal that really has none.", "r²SCAN puts the magnetic metals Cr, Fe and Co too low in energy beside many of their compounds, so this crystal's energy above the hull may be too high."], "caution": "Some of these results are doubtful; see the notes after them.", "structure": {"cell": {"a": 4.062, "c": 18.537}, "sites": [["La", "4e", 0, 0, 0.1834], ["Co", "4c", 0, 0.5, 0], ["O", "2a", 0, 0, 0], ["O", "4d", 0, 0.5, 0.25], ["Se", "4e", 0, 0, 0.4063]], "relaxed_in": "r²SCAN", "starting_structure": "a measured one from the Crystallography Open Database"}, "values": {"has_imaginary_modes": null, "highest_frequency_cm-1": null, "mean_frequency_cm-1": null, "zero_point_energy_meV_per_atom": null, "vibrational_entropy_J_per_K_mol_atoms": null, "isochoric_heat_capacity_J_per_K_mol_atoms": null}, "ground_state": {"method": "r²SCAN", "program": "dft", "energy_above_hull_meV_per_atom": 33, "magnetic_order": "antiferromagnetic"}, "notes_on_the_results": {"notes": ["The spectrum isn't settled, since shifts of the atoms by about 0.003 Å changed the energy or the moments by more than harmonic forces allow.", "So the following numbers, which the forces give all the same, don't count as values. They may be far off, and show neither that the crystal is stable nor that it would distort. They were found by frozen waves at 8 distinct wavevectors, interpolated by phonopy from a superlattice that is at least 11 Å across. In its magnetic state the force constants repeat in a cell 2 times the primitive one, in which modes are counted. The lowest mode is 754i cm⁻¹ at q = (1/2, 0, 1/2).", "The modes are counted in a larger cell than the crystal's primitive one, and each wave holds several of the crystal's own. So Γ, the zone's boundary and a wave that doubles the cell are here the larger cell's, and no frequency counts as the crystal's value at one of those. At Γ the optical modes are at 440i, 194i, 119i, 45, 67, 73, 75, 88, 100, 105, 106, 113, 117, 118, 122, 123, 124, 126, 138 (×2), 142, 145, 149, 150, 157, 158, 170, 173, 190, 193, 200, 205, 206, 254, 275, 278, 280, 284, 292, 302, 305, 307, 336, 391, 399, 434, 437, 448, 463, 530 and 532 cm⁻¹. That is without the field of a longitudinal wave, with which the highest is 539 cm⁻¹. The whole spectrum's top is 632 cm⁻¹.", "On the zone's boundary, where a wave doubles the cell, the lowest mode at each point is 754i cm⁻¹ at q = (1/2, 0, 1/2), 482i cm⁻¹ at q = (1/4, 1/4, 1), 479i cm⁻¹ at q = (1/4, 1/4, 0), 457i cm⁻¹ at q = (1/4, 1/4, 1/2) and 182i cm⁻¹ at q = (0, 0, 1).", "With every imaginary mode, which is 10.9% of all, taken as a real one of the same size, the sums over the zone give a mean frequency of 219 cm⁻¹, a zero-point energy of 40.8 meV per atom, and at 298 K an entropy of 30.4 and a heat capacity of 22.2 J/(K·mol of atoms).", "The remaining notes are on the crystal's structure and ground state.", "In its magnetic order, a distortion shifts atoms by up to 0.02 Å, which is averaged out in the structure that is given.", "Without a U, the gap in r²SCAN of a compound with moments on an open d shell can be several times too narrow."]}, "run_times": {"this_property": ["r²SCAN single point, 148 runs (spin-polarised): from 2.5 min (36 atoms, 96 k-points) to 24 min (72 atoms, 48 k-points) on 16 vCPUs (AMD EPYC), summing to 28 h.", "PBEsol+U single point, 2 runs (36 atoms, 18 k-points, spin-polarised): 31 to 40 s each on 4 vCPUs (AMD EPYC).", "PBEsol+U single point (36 atoms, 75 k-points, spin-polarised): 40 s on 16 vCPUs (AMD EPYC).", "PBEsol+U search for the lowest filling of the orbitals (36 atoms, 9 k-points, spin-polarised, light settings): 6.0 min on 16 vCPUs (AMD EPYC).", "PBEsol+U relaxation (36 atoms, 18 k-points, spin-polarised, 5 steps): 31 s on 16 vCPUs (AMD EPYC).", "PBEsol+U single point with band energies, 3 runs (36 atoms, 75 k-points, spin-polarised): from 40 s (bands at 10 k-points) to 1.9 min (bands at 61 k-points) on 16 vCPUs (AMD EPYC), summing to 3.8 min.", "PBEsol+U DFPT permittivity and Born charges with their ground state (36 atoms, 32 k-points, 128-point k-mesh for the field's response in a reduced basis, spin-polarised): 15 min on 32 vCPUs (AMD EPYC).", "phonopy, phonon spectrum and thermal properties from given force constants (18 atoms): 10 s on 4 vCPUs (Intel Xeon).", "Together these used 467 vCPU-hours."]}}